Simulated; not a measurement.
{"formula": "Mn4PdS8", "space_group": "C2/m", "property": "magnetic ground state among collinear orders", "method": {"name": "r²SCAN", "program": "dft", "known_error": "On metals of V to Ni other than oxides and halides in our tests, it told rightly whether a magnet has a net moment or is an antiferromagnet in 82 of 96, made strong magnets' net moments 14% too large on average, and gave moments to 13 of 22 that have no magnetic order. Its competing phases and elements may have used any of our builds. Put on one zero, their energies agreed within 0.13 meV per atom in nine of ten, but about one magnetic run in fifty ended in another state."}, "notes": ["The moments are spins alone, and a site's is that within a sphere whose radius is about 0.4 of its atom's shortest bond.", "A label such as Mn1 counts that element's sites, in the structure's order.", "Plain r²SCAN's moments in the antiferromagnetic metals that we tested were about right where the measured ones are large, but 1 to 2 μB too high where those are about 2 μB or less. Plain r²SCAN also gives moments, small or large, to many metals that have no magnetic order.", "Without a U, r²SCAN can turn an insulating sulfide or selenide with moments into a metal, as r²SCAN did GaV₄S₈ in our tests, though most such metals had no gap in HSE06 either."], "caution": "Some of these results are doubtful; see the notes after them.", "structure": {"cell": {"a": 11.905, "b": 6.811, "c": 8.158, "beta": 135.38}, "sites": [["Mn", "4g", 0, 0.2703, 0], ["Mn", "4i", 0.2663, 0, 0.0207], ["Pd", "2c", 0, 0, 0.5], ["S", "4i", 0.0127, 0, 0.2018], ["S", "4i", 0.4619, 0, 0.7503], ["S", "8j", 0.2153, 0.2436, 0.7635]], "relaxed_in": "r²SCAN", "starting_structure": "a calculated one from the Alexandria database"}, "values": {"magnetic_order": "antiferromagnetic", "kind_of_order_is_decided_in_this_method": true, "net_moment_μB_per_formula_unit": 0.0, "site_moments_μB": {"Mn1": [3.36, -3.36], "Mn2": [3.12, -3.12], "S1": [0.14, -0.14], "S3": [0.14, -0.14, 0.04, -0.04]}, "list_of_orders": [{"order": "parallel spins on Mn1 and Mn2 with Pd opposed", "energy_meV_per_magnetic_atom": 0}, {"order": "the ground state's order (spins opposed in all of the Mn1–Mn1 pairs at 3.26 Å, half of the Mn1–Mn2 pairs at 3.35 Å, half of the Mn2–Mn2 pairs at 3.42 Å and none at 5.60 Å)", "energy_meV_per_magnetic_atom": 0.3}, {"order": "spins opposed in none of the Mn1–Mn1 pairs at 3.26 Å, none of the Mn1–Mn2 pairs at 3.35 Å, none of the Mn2–Mn2 pairs at 3.42 Å and all at 5.60 Å", "energy_meV_per_magnetic_atom": 10.7}]}, "ground_state": {"method": "r²SCAN", "program": "dft", "energy_above_hull_meV_per_atom": 39}, "notes_on_the_results": {"notes": ["By their coarse meshes of k-points, the list's energies can be several meV off.", "Spins are opposed in all of the Mn1–Mn1 pairs at 3.13 Å and in half of the Mn1–Mn2 pairs at 3.30 Å. The spins form (1 1 −1) layers 2.5 to 2.7 Å apart, two up and two down.", "This is the lowest state found from 21 collinear starts. The list's distances and energies, per Mn, are from rougher runs with fewer k-points, on the structure relaxed from parallel spins. With the two compared states relaxed and with the full k-points, this state lies 11.1 meV per Mn below the state whose large Mn spins are parallel. The list leaves out further states, from +15.7 up.", "In its magnetic order, a distortion strains the crystal by up to 0.4% and shifts atoms by up to 0.02 Å, which is averaged out in the structure that is given."]}}